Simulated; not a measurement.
{"series": "Guests put into the same voids of amorphous TaN, in which only the guest changes", "guest": "P", "host": "amorphous TaN", "what": "One extra P atom, put in turn into each cell's roomiest void and the roomiest that lies 4.5 Å or more from that, and the lowest way that was found out of the place in which it comes to rest. That can be the site of a host atom, which it has pushed away. These are single hops, often uphill or with neighbours moving too, and not a path across the film.", "method": "Plane-wave PAW DFT in our DFT code, in neutral cells at the host's own lattice, with a Gaussian smearing of 0.1 eV and no vibrational terms. r²SCAN relaxed the atoms to about 0.025 eV/Å, and ran climbing-image elastic bands to 0.06, at the one k-point (¼, ¼, ¼) and without the program's default test that a top has only one unstable direction. Its energies are single points with a search for lower electronic states, on a shifted 2×2×2 mesh, with a smooth cutoff centred on 510 eV, and are extrapolated to no smearing. PBEsol and RPBE have the same structures, scaled to the host's volume in that functional, with no relaxation or search of their own, so a very low barrier can come out negative. They start from r²SCAN's state, or for a foreign guest from V to Ni afresh, with a moment on it.", "search": "The learned potential PET-MAD-S 1.6 let the guest fall, up to six times, to any lower state that it found within 2 Å or behind a barrier under 0.3 eV. It then pulled it in up to 16 directions until it rested in a well 2 Å or more away, and relaxed up to six of those paths. r²SCAN ran up to four of the lowest. From r²SCAN's start, another learned potential then made bands to up to 32 points around the guest, and r²SCAN ran up to three of the lowest. Where r²SCAN met a lower start, both searches proposed again from there, for up to six rounds in all. r²SCAN's lowest band from the last start that moves the guest 1.8 Å or more is given, with any that ends in a well preferred.", "definitions": "The solution energy is the cell's with the guest, less the host's and that of an atom of the guest's element. Where the host relaxed to a lower state once the guest was taken out, that state is the reference (host_settled_by_eV). The barrier is the path's top over its start, and the top over the element is the sum of those two. Any settling of the glass along the path counts in its top and end. An element's reference is its crystal, relaxed in each functional: black P, which swells by over 30% in RPBE. A rate is (kT/h) exp(−barrier/kT), with that prefactor assumed, for a guest that is already at the start. It ignores the hop back, and so is no rate of diffusion. Neighbours lie within 0.45 Å of the sum of the two covalent radii. Charges and volumes are Bader's, and are null where the program warned of unstable basins at or beside the guest, and for Be, whose charges proved erratic. Moments are Hirshfeld's, and in a host that is otherwise no magnet a small one on the cell alone may be an artefact. atoms_near lists those within 3.6 Å of the guest, by their x, y and z from it in Å. band is at the one k-point, and gives each image's distance of the guest from its start in Å, and its energy in eV. Of the other bands, an unfinished one was usually stopped as too high, so its top is no saddle, and one to no well ends under 0.05 eV below its top. band's_warnings are the program's own codes. estimated_change_at_a_relaxed_volume_eV comes from the pressures and the bulk modulus, and isn't included in any value.", "lab_check": "This missed its check. It rests on three loose measurements of Cu's activation energy, with a mark of 25% on average. The last probably includes the energy of solution, and our mean top over the element is 58% under it. We found no value that we could use for amorphous Ta–N, Ta–Si–N, Ti–Si–N, W–N or a carbide. In 32 scored cases in metallic glasses the same barrier was on average 53% off, and too low in all. So these single hops' barriers and rates shouldn't be taken for those of long-range diffusion. No solution energy was checked.", "known_errors": "Sites differ, so in nitrides and carbides a case's mean solution energy has a standard error of about 0.24 eV (34% of its typical size), and its mean barrier one of 0.23 eV (18%). In other hosts those are 0.16 eV (26%) and 0.18 eV (16%). A missed path leaves a barrier too high, and a missed site leaves a solution energy too high and usually its barrier too low. A settling of the glass that no run exposed counts as binding, and leaves a solution energy too low. The later rounds of the search lowered the first round's top by over 0.1 eV in 161 of 791 voids. In 5% of hops the motion across the top is chiefly the host's, so the barrier of the guest's own step may differ. In 15 cases, a search twice as hard from another seed moved 90 solution energies by a mean of 0.24 eV (31% of their mean size): 22 down and 14 up by over 0.1 eV, and at worst by 2.0. It moved 88 barriers by a mean of 0.29 eV (22% of their mean size): 22 down and 24 up by over 0.1 eV, and at worst by 2.5. It moved those 15 cases' mean barriers by a mean of 0.16 eV (12% of their mean size). Going from the one k-point to the mesh moved 1309 barriers of voids and vacancies by a mean of 0.05 eV (5% of their mean size), and a 3×3×3 mesh then moved 16 voids' barriers by a mean of 0.02 eV (1% of their mean size). VASP's r²SCAN, on the same structures, differed from 23 barriers by a mean of 0.005 eV (0.5% of their mean size). The test of a top's order left 13 voids' barriers unchanged, 12 of them in metallic glasses. Three more, in trial cells of nitrides, gave no comparison, as the repeat found a lower start. No larger cell was tried.", "the_host": {"cells": "3 periodic cells with no surface, chosen from four or five for a low energy and no strong Bragg peak, though so small a cell can be partly ordered or demixed. Learned potentials quenched them from the melt (NEP89, under 1 GPa, at about 600 K/ps; PET-MAD-S 1.6 at about 300 K/ps), with springs to keep hot anions from pairing. The learned PET-MAD-S 1.6 annealed each briefly and kept whichever of 430 or more local disturbances, swaps of unlike atoms among them, lowered it, and r²SCAN relaxed it to about zero stress. Such a glass can still settle further, and a deposited film can be more porous, less pure or crystalline.", "atoms_in_a_cell": {"N": 56, "Ta": 56}, "in_r²SCAN_without_spin": {"density_g_cm3": 13.41, "one_cell's_rough_bulk_modulus_GPa": 250, "states_at_the_Fermi_level_per_eV_and_atom": 0.26, "mean_Bader_charges_e": {"N": -1.7, "Ta": 1.7}}}, "over_the_voids": {"solution_energy_eV": {"count": 6, "mean": {"PBEsol": -0.12, "RPBE": 0.36}, "r²SCAN's_range": [-0.51], "r²SCAN's_standard_error": 0.28, "methods'_agreement_beyond_0.05_eV": {"on_each_member's_sign": {"agree": 5, "disagree": 0, "too_close_to_tell": 1}, "on_each_pair's_order": {"agree": 14, "disagree": 0, "too_close_to_tell": 1}}}, "barrier_eV": {"count": 6, "mean": {"r²SCAN": 1.72, "PBEsol": 1.86, "RPBE": 1.54}, "r²SCAN's_range": [3.68], "methods'_agreement_beyond_0.05_eV": {"on_each_member's_sign": {"agree": 6, "disagree": 0}, "on_each_pair's_order": {"agree": 11, "disagree": 2, "too_close_to_tell": 2}}}, "top_over_the_element_eV": {"count": 6, "mean": {"r²SCAN": 1.93, "PBEsol": 1.74, "RPBE": 1.9}, "r²SCAN's_range": [0.73, 3.17], "r²SCAN's_standard_error": 0.36, "methods'_agreement_beyond_0.05_eV": {"on_each_member's_sign": {"agree": 6, "disagree": 0}, "on_each_pair's_order": {"agree": 14, "disagree": 1}}}}, "voids": [{"cell": 1, "solution_energy_eV": {"r²SCAN": -0.51, "PBEsol": -0.78, "RPBE": -0.38}, "barrier_eV": {"r²SCAN": 1.24, "PBEsol": 1.25, "RPBE": 1.34}, "top_over_the_element_eV": {"r²SCAN": 0.73, "PBEsol": 0.47, "RPBE": 0.95}, "end_over_start_eV": {"r²SCAN": 1.16, "PBEsol": 1.32, "RPBE": 1.26}, "log10_of_the_hop's_rate_per_s": {"100 °C": {"r²SCAN": -3.9, "PBEsol": -4.0, "RPBE": -5.2, "spread": 1.3}, "400 °C": {"r²SCAN": 3.9, "PBEsol": 3.8, "RPBE": 3.1, "spread": 0.8}}, "in_r²SCAN": {"start's_distance_from_the_void_Å": 0.7, "at_the_start": {"neighbours": {"Ta": {"count": 8, "shortest_Å": 2.45, "mean_Å": 2.84}}, "charge_e": -1.2, "volume_Å³": 19.2, "moment_μB": 0.0}, "host_atoms_displaced_over_1_Å_at_the_start": {}, "rise_in_the_cell's_pressure_on_insertion_GPa": 1.03, "estimated_change_at_a_relaxed_volume_eV": {"solution_energy": -0.02, "barrier": 0.01}, "at_the_top": {"neighbours": {"N": {"count": 1, "shortest_Å": 1.96, "mean_Å": 1.96}, "Ta": {"count": 6, "shortest_Å": 2.45, "mean_Å": 2.68}}, "charge_e": -0.65, "volume_Å³": 16.6, "moment_μB": 0.0}, "moving_most_across_the_top": "the guest", "at_the_end": {"neighbours": {"N": {"count": 1, "shortest_Å": 1.76, "mean_Å": 1.76}, "Ta": {"count": 6, "shortest_Å": 2.52, "mean_Å": 2.71}}, "charge_e": -0.28, "volume_Å³": 16.4, "moment_μB": 0.0}, "jump_Å": 2.25, "neighbours_left_behind": 5, "other_atoms_that_moved_over_1_Å": ["N 1.2"], "band": [[0.0, 0.0], [0.1, 0.14], [0.1, 0.11], [0.3, 0.53], [0.5, 0.56], [0.9, 0.62], [1.4, 0.89], [1.8, 1.28], [2.2, 1.16]], "other_bands'_tops_eV": ["2.06 (unfinished)", "3.17 (unfinished)", "5.02 (unfinished)"], "moved_with_spin": false, "rise_in_the_cell's_pressure_from_start_to_top_GPa": -0.37}}, {"cell": 1, "solution_energy_eV": {"r²SCAN": -0.51, "PBEsol": -0.79, "RPBE": -0.26}, "barrier_eV": {"r²SCAN": 3.68, "PBEsol": 4.18, "RPBE": 3.12}, "top_over_the_element_eV": {"r²SCAN": 3.17, "PBEsol": 3.39, "RPBE": 2.86}, "end_over_start_eV": {"r²SCAN": 3.58, "PBEsol": 3.92, "RPBE": 3.05}, "log10_of_the_hop's_rate_per_s": {"100 °C": {"r²SCAN": -36.9, "PBEsol": -43.6, "RPBE": -29.2, "spread": 14.4}, "400 °C": {"r²SCAN": -14.4, "PBEsol": -18.1, "RPBE": -10.2, "spread": 7.9}}, "in_r²SCAN": {"start's_distance_from_the_void_Å": 1.1, "at_the_start": {"neighbours": {"Ta": {"count": 5, "shortest_Å": 2.44, "mean_Å": 2.6}}, "charge_e": -1.33, "volume_Å³": 21.7, "moment_μB": 0.0, "atoms_near": "Ta 1.28 -1.48 1.45; Ta -0.31 2.17 -1.37; Ta 2.36 1.18 -0.01; Ta -1.75 -1.34 1.47; Ta 0.27 1.48 2.21; N -1.37 0.51 -2.45; N -1.40 0.31 2.62; N 1.07 2.79 0.36; N -0.36 -2.82 1.06; N -2.35 2.11 -0.49; N 2.75 -0.02 -1.67; N 1.32 -0.14 3.07; Ta -2.40 1.79 1.48; N -2.84 -1.94 -0.33; Ta -2.39 -1.33 -2.18"}, "host_atoms_displaced_over_1_Å_at_the_start": {"N": 3}, "rise_in_the_cell's_pressure_on_insertion_GPa": 1.26, "estimated_change_at_a_relaxed_volume_eV": {"solution_energy": -0.03, "barrier": -0.61}, "at_the_top": {"neighbours": {"Ta": {"count": 4, "shortest_Å": 2.3, "mean_Å": 2.43}}, "charge_e": -1.2, "volume_Å³": 20.8, "moment_μB": 0.0}, "moving_most_across_the_top": "the guest", "at_the_end": {"neighbours": {"N": {"count": 1, "shortest_Å": 1.79, "mean_Å": 1.79}, "Ta": {"count": 6, "shortest_Å": 2.39, "mean_Å": 2.62}}, "charge_e": -0.43, "volume_Å³": 17.3, "moment_μB": 0.0}, "jump_Å": 4.65, "neighbours_left_behind": 5, "other_atoms_that_moved_over_1_Å": ["N 2.0"], "band": [[0.0, 0.0], [0.4, 0.08], [1.4, 0.63], [1.9, 1.36], [2.8, 2.5], [3.5, 3.74], [4.7, 3.57]], "other_bands'_tops_eV": ["4.04 (unfinished)", "4.26 (unfinished)", "4.45 (unfinished)", "4.61 (unfinished)", "4.66 (unfinished)"], "moved_with_spin": false, "rise_in_the_cell's_pressure_from_start_to_top_GPa": 4.89}}, {"cell": 2, "doubts": ["Some of these results are doubtful; see the notes after them."], "solution_energy_eV": {"r²SCAN": -0.15, "PBEsol": -0.53, "RPBE": -0.04}, "barrier_eV": {"r²SCAN": 1.63, "PBEsol": 1.7, "RPBE": 1.59}, "top_over_the_element_eV": {"r²SCAN": 1.48, "PBEsol": 1.17, "RPBE": 1.55}, "end_over_start_eV": {"r²SCAN": 1.0, "PBEsol": 1.12, "RPBE": 0.94}, "log10_of_the_hop's_rate_per_s": {"100 °C": {"r²SCAN": -9.1, "PBEsol": -10.1, "RPBE": -8.6, "spread": 1.5}, "400 °C": {"r²SCAN": 1.0, "PBEsol": 0.4, "RPBE": 1.2, "spread": 0.8}}, "host_settled_by_eV": {"r²SCAN": 0.36}, "in_r²SCAN": {"start's_distance_from_the_void_Å": 3.4, "at_the_start": {"neighbours": {"N": {"count": 1, "shortest_Å": 2.18, "mean_Å": 2.18}, "Ta": {"count": 7, "shortest_Å": 2.47, "mean_Å": 2.64}}, "charge_e": -0.97, "volume_Å³": 17.4, "moment_μB": 0.0}, "host_atoms_displaced_over_1_Å_at_the_start": {"N": 2}, "rise_in_the_cell's_pressure_on_insertion_GPa": 1.3, "estimated_change_at_a_relaxed_volume_eV": {"solution_energy": -0.03, "barrier": -0.05}, "at_the_top": {"neighbours": {"N": {"count": 1, "shortest_Å": 1.68, "mean_Å": 1.68}, "Ta": {"count": 5, "shortest_Å": 2.4, "mean_Å": 2.65}}, "charge_e": -0.06, "volume_Å³": 17.3, "moment_μB": 0.0}, "moving_most_across_the_top": "the guest", "at_the_end": {"neighbours": {"N": {"count": 1, "shortest_Å": 1.7, "mean_Å": 1.7}, "Ta": {"count": 4, "shortest_Å": 2.43, "mean_Å": 2.65}}, "charge_e": -0.01, "volume_Å³": 16.5, "moment_μB": 0.0}, "jump_Å": 2.03, "neighbours_left_behind": 5, "other_atoms_that_moved_over_1_Å": [], "band": [[0.0, 0.0], [0.3, 0.28], [0.6, 0.48], [1.0, 0.94], [1.4, 1.61], [1.8, 1.18], [2.0, 0.98]], "other_bands'_tops_eV": ["1.61", "1.61", "1.61", "2.83 (unfinished)"], "moved_with_spin": false, "rise_in_the_cell's_pressure_from_start_to_top_GPa": 0.9}, "notes_on_the_results": {"doubts": ["The host settled by 0.4 eV around this guest, so its cell is no longer quite the one that other guests met."]}}, {"cell": 2, "barrier_eV": {"PBEsol": 1.3, "RPBE": 1.46}, "end_over_start_eV": {"PBEsol": 1.08, "RPBE": 1.26}, "log10_of_the_hop's_rate_per_s": {"100 °C": {"r²SCAN": -9.0, "PBEsol": -4.7, "RPBE": -6.9, "spread": 4.3}, "400 °C": {"r²SCAN": 1.0, "PBEsol": 3.4, "RPBE": 2.2, "spread": 2.4}}, "in_r²SCAN": {"start's_distance_from_the_void_Å": 0.5, "at_the_start": {"neighbours": {"Ta": {"count": 6, "shortest_Å": 2.54, "mean_Å": 2.64}}, "charge_e": -1.0, "volume_Å³": 17.7, "moment_μB": 0.0}, "host_atoms_displaced_over_1_Å_at_the_start": {}, "rise_in_the_cell's_pressure_on_insertion_GPa": 1.17, "estimated_change_at_a_relaxed_volume_eV": {"solution_energy": -0.03, "barrier": -0.02}, "at_the_top": {"neighbours": {"N": {"count": 1, "shortest_Å": 1.76, "mean_Å": 1.76}, "Ta": {"count": 5, "shortest_Å": 2.38, "mean_Å": 2.7}}, "charge_e": -0.05, "volume_Å³": 16.8, "moment_μB": 0.0}, "moving_most_across_the_top": "the guest", "at_the_end": {"neighbours": {"N": {"count": 1, "shortest_Å": 1.79, "mean_Å": 1.79}, "Ta": {"count": 4, "shortest_Å": 2.41, "mean_Å": 2.53}}, "charge_e": -0.11, "volume_Å³": 16.2, "moment_μB": 0.0}, "jump_Å": 2.3, "neighbours_left_behind": 5, "other_atoms_that_moved_over_1_Å": [], "band": [[0.0, 0.0], [0.4, 0.12], [0.8, 0.42], [1.2, 0.43], [1.5, 0.83], [1.9, 1.61], [2.3, 1.39]], "other_bands'_tops_eV": ["1.61", "1.61", "1.61", "1.64", "1.66", "2.00 (unfinished)"], "moved_with_spin": false, "rise_in_the_cell's_pressure_from_start_to_top_GPa": 0.35}}, {"cell": 3, "doubts": ["Some of these results are doubtful; see the notes after them."], "solution_energy_eV": {"r²SCAN": 0.63, "PBEsol": 0.1, "RPBE": 0.75}, "barrier_eV": {"r²SCAN": 1.42, "PBEsol": 1.61, "RPBE": 1.2}, "top_over_the_element_eV": {"r²SCAN": 2.05, "PBEsol": 1.71, "RPBE": 1.95}, "end_over_start_eV": {"r²SCAN": 0.51, "PBEsol": 0.99, "RPBE": 0.43}, "log10_of_the_hop's_rate_per_s": {"100 °C": {"r²SCAN": -6.3, "PBEsol": -8.9, "RPBE": -3.3, "spread": 5.6}, "400 °C": {"r²SCAN": 2.5, "PBEsol": 1.1, "RPBE": 4.2, "spread": 3.1}}, "host_settled_by_eV": {"r²SCAN": 0.34}, "in_r²SCAN": {"start's_distance_from_the_void_Å": 1.5, "at_the_start": {"neighbours": {"Ta": {"count": 5, "shortest_Å": 2.36, "mean_Å": 2.56}}, "charge_e": -1.13, "volume_Å³": 20.2, "moment_μB": 0.0, "atoms_near": "Ta 1.89 -1.19 -0.75; Ta -1.15 0.30 2.16; N 0.33 2.50 0.17; Ta -1.61 2.04 -0.26; Ta 0.23 -2.16 1.49; Ta 1.91 1.59 1.12; N -2.61 0.64 0.80; N 1.61 0.07 -2.46; N 0.52 1.32 2.72; N 0.72 -2.96 -0.40; N -1.81 -1.59 2.22; N -1.45 -1.57 -2.53; N -2.43 1.33 -2.01"}, "host_atoms_displaced_over_1_Å_at_the_start": {"N": 2, "Ta": 1}, "rise_in_the_cell's_pressure_on_insertion_GPa": 1.0, "estimated_change_at_a_relaxed_volume_eV": {"solution_energy": -0.05, "barrier": -0.16}, "at_the_top": {"neighbours": {"Ta": {"count": 6, "shortest_Å": 2.29, "mean_Å": 2.42}}, "charge_e": -1.39, "volume_Å³": 16.8, "moment_μB": 0.0, "atoms_near": "Ta 1.48 -1.61 0.68; Ta 0.29 -0.31 -2.29; Ta 0.28 2.26 -0.65; Ta -1.38 -1.94 -0.47; Ta -2.39 0.60 -0.01; N -1.22 1.84 1.13; N 0.07 -1.13 2.32; Ta 0.57 1.17 2.33; N 0.33 -3.24 0.12; N -1.58 2.47 -1.45; N 3.27 -0.63 -0.31; N -0.98 -1.95 -2.54; N 1.25 2.90 1.29; N -3.29 -1.17 0.29; N 2.16 0.48 -2.82"}, "moving_most_across_the_top": "Ta, 2.5 Å from the guest", "at_the_end": {"neighbours": {"Ta": {"count": 6, "shortest_Å": 2.36, "mean_Å": 2.48}}, "charge_e": -1.3, "volume_Å³": 16.2, "moment_μB": 0.0}, "jump_Å": 3.6, "neighbours_left_behind": 3, "other_atoms_that_moved_over_1_Å": ["Ta 1.0"], "band": [[0.0, 0.0], [1.2, 0.44], [1.8, 0.6], [2.2, 1.01], [2.3, 1.13], [2.2, 1.34], [2.4], [2.6, 1.51], [3.2, 1.08], [3.6, 0.43], [3.6, 0.8]], "band's_warnings": ["neb_end_point"], "other_bands'_tops_eV": ["1.77", "1.83", "3.10 (unfinished)", "4.01 (unfinished)"], "moved_with_spin": false, "rise_in_the_cell's_pressure_from_start_to_top_GPa": 1.65}, "notes_on_the_results": {"doubts": ["The host settled by 0.3 eV around this guest, so its cell is no longer quite the one that other guests met."]}}, {"cell": 3, "solution_energy_eV": {"PBEsol": 0.44, "RPBE": 0.88}, "barrier_eV": {"PBEsol": 1.09, "RPBE": 0.56}, "top_over_the_element_eV": {"PBEsol": 1.53, "RPBE": 1.44}, "end_over_start_eV": {"PBEsol": 0.5, "RPBE": 0.36}, "log10_of_the_hop's_rate_per_s": {"100 °C": {"r²SCAN": 2.9, "PBEsol": -1.8, "RPBE": 5.3, "spread": 7.1}, "400 °C": {"r²SCAN": 7.6, "PBEsol": 5.0, "RPBE": 9.0, "spread": 4.0}}, "in_r²SCAN": {"start's_distance_from_the_void_Å": 0.6, "at_the_start": {"neighbours": {"N": {"count": 1, "shortest_Å": 1.81, "mean_Å": 1.81}, "Ta": {"count": 6, "shortest_Å": 2.48, "mean_Å": 2.64}}, "charge_e": -0.48, "volume_Å³": 15.7, "moment_μB": 0.0}, "host_atoms_displaced_over_1_Å_at_the_start": {"N": 1}, "rise_in_the_cell's_pressure_on_insertion_GPa": 1.65, "estimated_change_at_a_relaxed_volume_eV": {"solution_energy": -0.05, "barrier": -0.24}, "at_the_top": {"neighbours": {"Ta": {"count": 5, "shortest_Å": 2.28, "mean_Å": 2.49}}, "charge_e": -1.16, "volume_Å³": 18.2, "moment_μB": 0.0, "atoms_near": "Ta 0.15 1.99 1.10; Ta -1.20 -2.02 0.08; N 2.20 -0.48 -0.86; Ta -2.29 0.88 -0.52; Ta 0.86 -0.39 -2.36; Ta 1.95 -1.84 0.65; N -0.27 1.27 -2.60; N 0.29 -2.34 -1.75; N 1.96 -0.52 2.24; N -2.87 -0.89 0.67; N -1.27 2.82 -0.34; N 0.39 -3.02 1.04; Ta 3.04 0.83 0.68; Ta -2.16 0.72 2.30; N -2.83 -0.48 -2.11"}, "moving_most_across_the_top": "N, 2.9 Å from the guest", "at_the_end": {"neighbours": {"Ta": {"count": 5, "shortest_Å": 2.36, "mean_Å": 2.55}}, "charge_e": -1.18, "volume_Å³": 18.7, "moment_μB": 0.0}, "jump_Å": 2.69, "neighbours_left_behind": 4, "other_atoms_that_moved_over_1_Å": ["N 1.3"], "band": [[0.0, 0.0], [0.3, 0.25], [0.7, 0.49], [1.2, 0.52], [1.3, 0.55], [1.5, 0.44], [1.7, 0.5], [2.2, 0.71], [2.4, 0.58], [2.7, 0.33]], "other_bands'_tops_eV": ["1.22 (unfinished)", "1.95 (unfinished)", "1.99 (unfinished)"], "proposed_paths_that_gave_no_band": 1, "moved_with_spin": false, "rise_in_the_cell's_pressure_from_start_to_top_GPa": 2.44}}], "run_times": ["a search for paths on the learned potential PET-MAD-S 1.6 (113 atoms): 3,608 s on 16 vCPUs (AMD EPYC).", "r²SCAN relaxations and elastic bands in our DFT code, for a guest in a void, 14 runs (113 atoms): 618 to 7,718 s each on 16 vCPUs (AMD EPYC, AMD EPYC 9755, Intel Xeon).", "searches for saddles and their ends with a learned potential, and not DFT, 6 runs (113 atoms): 41 to 90 s each on one shared H100.", "searches for lower electronic states, and single points in r²SCAN, PBEsol and RPBE, in our DFT code, 7 runs (112 to 113 atoms): 2,241 to 8,737 s each on 16 vCPUs (AMD EPYC, AMD EPYC 9755, Intel Xeon).", "a search for paths on the learned potential PET-MAD-S 1.6, 2 runs (113 atoms): 1,491 to 1,846 s each on 4 vCPUs (AMD EPYC).", "searches for lower electronic states, and single points in r²SCAN, PBEsol and RPBE, in our DFT code, 3 runs (112 to 113 atoms): 44 to 138 s each on one H100.", "r²SCAN relaxation of an element's crystal in our DFT code (4 atoms): 27 s on 8 vCPUs (AMD EPYC).", "PBEsol relaxation of an element's crystal in our DFT code (4 atoms): 21 s on 8 vCPUs (AMD EPYC).", "RPBE relaxation of an element's crystal in our DFT code (4 atoms): 36 s on 8 vCPUs (AMD EPYC).", "searches for lower electronic states, and single points in r²SCAN, PBEsol and RPBE, in our DFT code (112 atoms): 43 s on one H200."]}